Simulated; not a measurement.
{"formula": "TiTaGaN", "space_group": "P-6m2", "property": "plasma frequency and Fermi velocity", "method": {"name": "r²SCAN", "program": "The DFT code and BoltzTraP2 26.3.1", "known_error": "In our tests on 28 metals, its plasma frequencies missed the measured ones by 13% in the median and were mostly too high, most of all in the magnets Fe and FeSn, at 1.7 and 2.6 times the measured."}, "notes": ["BoltzTraP2 interpolated the bands from 364 irreducible k-points. The sums over the Fermi surface are at 300 K, without spin–orbit coupling. The plasma frequency is Drude's, unscreened. All electrons are taken to have one mean free path λ, which isn't calculated. Correlations that make electrons heavier are left out."], "values": {"plasma_frequency_eV": 4.29, "rms_fermi_velocity_1e5_m_per_s": 4.44, "resistivity_times_mean_free_path_1e-16_ohm_m2": 12.4, "lowest_plasma_frequency_eV": 2.46, "highest_plasma_frequency_eV": 4.96, "resistivity_times_mean_free_path_along_best_axis_1e-16_ohm_m2": 9.41, "resistivity_times_mean_free_path_along_worst_axis_1e-16_ohm_m2": 33.8}, "structure": {"cell": {"a": 3.005, "c": 13.599}, "sites": [["Ti", "2g", 0, 0, 0.3419], ["Ta", "2h", "1/3", "2/3", 0.1615], ["Ga", "1a", 0, 0, 0], ["Ga", "1d", "1/3", "2/3", 0.5], ["N", "2i", "2/3", "1/3", 0.2588]], "relaxed_in": "r²SCAN", "starting_structure": "a calculated one from the Open Quantum Materials Database"}, "ground_state": {"method": "r²SCAN", "program": "dft", "energy_above_hull_meV_per_atom": 106, "magnetic_order": "none"}, "notes_on_the_results": {"notes": ["The plasma frequency is 4.96 eV in the ab plane and 2.46 along c, with a root mean square of 4.29. On their own k-mesh, these sums have 0.48 states per eV and atom at the Fermi level.", "The resistivity times λ is 9.41 × 10⁻¹⁶ Ω m² in the ab plane and 33.8 along c, with a harmonic mean of 12.4."]}, "run_times": {"this_property": ["r²SCAN single point with band energies, 2 runs (8 atoms, 507 k-points): 17 s (bands at 81 k-points) and 25 s (bands at 156 k-points) on 4 vCPUs (AMD EPYC).", "r²SCAN single point with band energies, 3 runs (8 atoms, 507 k-points): from 9 s (bands at 364 k-points) to 16 s (bands at 320 k-points) on 16 vCPUs (AMD EPYC), summing to 38 s.", "BoltzTraP2, band interpolation and Boltzmann transport, 3 runs (8 atoms, 6 bands): from 4 s (81 irreducible k-points) to 5 s (364 irreducible k-points) on 4 vCPUs (AMD EPYC), summing to 13 s.", "Together these used 14 vCPU-minutes."]}}